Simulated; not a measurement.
{"formula": "Ca2Rh3PtAs4", "space_group": "P-4m2", "property": "magnetic ground state among collinear orders", "method": {"name": "r²SCAN", "program": "dft", "known_error": "On metals with no moment on V to Ni or in an f shell in our tests, it told rightly whether a magnet has a net moment or is an antiferromagnet in 4 of 7, gave moments to 7 of 18 that have no magnetic order, and made weak magnets' moments several times too large. Its competing phases and elements may have used any of our builds. Put on one zero, their energies agreed within 0.13 meV per atom in nine of ten, but about one magnetic run in fifty ended in another state."}, "notes": ["The moments are spins alone, and a site's is that within a sphere whose radius is about 0.4 of its atom's shortest bond.", "A label such as Rh1 counts that element's sites, in the structure's order.", "The values with spin–orbit coupling rest on a further run, with no atom moved and the spins started along c. All the others leave it out.", "The magnetic orders were compared without spin–orbit coupling, which is strong on Rh, and can change which is lowest."], "caution": "Some of these results are doubtful; see the notes after them.", "structure": {"cell": {"a": 4.288, "c": 9.902}, "sites": [["Ca", "2g", 0, 0.5, 0.2567], ["Rh", "1a", 0, 0, 0], ["Rh", "2g", 0, 0.5, 0.6183], ["Pt", "1b", 0.5, 0.5, 0], ["As", "1c", 0.5, 0.5, 0.5], ["As", "1d", 0, 0, 0.5], ["As", "2g", 0, 0.5, 0.8615]], "relaxed_in": "r²SCAN", "starting_structure": "a calculated one from the Alexandria database"}, "values": {"magnetic_order": "ferromagnetic", "kind_of_order_is_decided_in_this_method": false, "net_moment_μB_per_formula_unit": 0.6, "magnetisation_T": 0.038, "site_moments_μB": {"Rh1": 0.35, "Pt": 0.15}, "spin_polarisation_at_fermi_level_percent": -7, "with_spin_orbit": {"sizes_of_spin_moments_μB": {"Rh": {"from": 0.0, "to": 0.22}}, "net_spin_moment_μB_per_formula_unit": 0.38}, "without_it_on_the_same_k_points": {"sizes_of_spin_moments_μB": {"Rh": {"from": 0.0, "to": 0.31}}, "net_spin_moment_μB_per_formula_unit": 0.54}, "list_of_orders": [{"order": "parallel spins", "energy_meV_per_magnetic_atom": 0}, {"order": "spins opposed in none of the Rh1–Rh1 pairs at 4.29 Å and all at 9.90 Å", "energy_meV_per_magnetic_atom": 0.4}, {"order": "spins opposed in all of the Rh1–Rh1 pairs at 4.29 Å and all at 9.90 Å (no moment on Pt)", "energy_meV_per_magnetic_atom": 8.0}, {"order": "spins opposed in all of the Rh1–Rh1 pairs at 4.29 Å and none at 9.90 Å (no moment on Pt)", "energy_meV_per_magnetic_atom": 12.9}]}, "ground_state": {"method": "r²SCAN", "program": "dft", "energy_above_hull_meV_per_atom": 98}, "notes_on_the_results": {"notes": ["By their coarse meshes of k-points, the list's energies can be several meV off.", "The polarisation is averaged over about 0.1 eV, and is negative since it favours the minority spin.", "The magnetic order is undecided, since the lowest states are too close to rank with confidence. One of them has opposed spins and no net moment, and the values are for another. DFT often gives a metal weak moments that the real one lacks, so this one's may not be real.", "This is the lowest state found from eight collinear starts. The list's distances and energies, per magnetic atom, are from rougher runs with fewer k-points, on the structure relaxed from parallel spins. With the full k-points, and relaxed only where that promised a gain, the best other state lies 0.8 meV per magnetic atom higher. The list leaves out further states, from +14.6 up. The atoms that count as magnetic here are 1/3 of the Rh."]}}